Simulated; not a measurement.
{"film": "amorphous InGaZnO₄", "defect": "an oxygen vacancy", "series": "Oxygen vacancies in amorphous InGaZnO₄, from site to site", "method": "Plane-wave PAW DFT in our DFT code, at the one k-point (¼, ¼, ¼) and at the film's own fixed lattice. r²SCAN found the structures, with the middle of a smooth cutoff at 330 eV in the searches and then at 540 eV. HSE06, DD-PBE0 and HISS are single points at those structures, at 510 eV. DD-PBE0 has 1/ε∞ = 0.276 of exact exchange, by the film's calculated ε∞, and HISS is a double range-separated hybrid. An even number of electrons was relaxed without spin, and then tested for a lower magnetic state in r²SCAN, but in the hybrids only at saddles with a narrow gap. \"HSE06, relaxed\" is no single point, but has each structure converged again in HSE06. At each charge DFT relaxed starting structures about the site, and for a full shell that stayed there a learned potential proposed more. The lowest form at the site was taken, which needn't be the lowest in the cell. Where hops were searched, it then settled, step by step, into any lower minimum that it reaches with its electrons kept, either over less than 0.2 eV or, if that minimum is no hop away, by a way no higher than its lowest hop. Values are for the settled form unless they say otherwise. A vacancy lies at that O site of the perfect film which is left over when all O are matched to those by the least movement, so it can move while trapped electrons stay on some of the same metals. An ionised one often settles at another site, and its main level then includes that move. Annealing, which wasn't done, would let an ionised one find lower sites and the glass close up further about it, and so raise its levels. A formation energy has the Fermi level at the conduction edge, counts O from ½O₂ and H from ½H₂ at rest, and has Kumagai and Oba's correction for a charge's images. A level (q/q′) is the Fermi level at which those charges tie. Levels are counted from the same method's conduction edge in the perfect cell, with its atoms at rest, so a negative one is in the gap and a positive one in the band. That edge is at Γ, from a 2×2×2 mesh. Electrons that spread over more than a quarter of the atoms are the band's, and give no value. Atoms' shares and charges, lengths and harmonic wavenumbers are r²SCAN's. A free energy adds the ideal gas and three modes for each atom that comes or goes, and no other change in the film's vibrations or edges. To see whether the glass itself had relaxed, each full shell's form was undone, with any missing O put back in the best of up to 25 holes. A form one hop away wasn't, and may include such a gain. It's the end of one of the lowest few hops, and others may end lower. In, Ga and Zn count as bonded to O within 2.65, 2.35 and 2.5 Å, and to H within 2.45, 2.2 and 2.25. A bond to O is broken or made if it passes that by 0.15 Å on both sides. Coordinates are in Å from the O, the vacant site, the H or the middle of two H.", "film's_making": "The film is modelled by 8 cubic, periodic and stoichiometric cells of 168 atoms, with no surface and no hydrogen of their own. A learned potential cooled each from a melt, at 10 K/ps from 1,900 to 700 K, at no pressure. r²SCAN relaxed the cells to zero pressure, though a cube keeps a shear stress of about 1 GPa, and aged them: it put a vacancy (neutral, and +2) or a proton at each O, or a hydride beside each metal atom, relaxed, undid that and relaxed again, and kept any form that was over 0.04 eV lower with no O–O or metal–metal bond. A wider search can still find lower ones. A sputtered or ALD film isn't made so, and its structure may differ.", "known_errors": "At 34 sites r²SCAN's search was repeated with twice the effort and another seed. Of their 60 forms, 49 kept their energy within 0.05 eV. Seven came out lower, by up to 0.4 eV (about 30% of r²SCAN's gap), and four higher, by up to 0.75. Forms in five compositions were relaxed again in cells eight times as large, in r²SCAN at the lower cutoff and with no new search. Some bare vacancies then gave their electrons to the band, and fell by 0.4 to 1.5 eV (30% of r²SCAN's gap or more), so the small cell can hold forms that a film wouldn't. They were all three neutral ones whose filled level lay within 0.3 eV of the conduction edge, three of 13 from there to 0.7, and seven of nine at +1 within 0.6, but none of 13 deeper forms. With electrons kept at the defect, 39 levels moved by 0.05 eV (root mean square; 4% of that gap), and 81 formation energies by 0.06, but 20 others, in which more than five atoms move over 0.5 Å, by 0.18 (15%). At the same structures, 16 r²SCAN levels differed in VASP by 0.04 eV, and 40 formation energies by 0.07 (root mean squares; 3 and 5% of the gap). From each method's conduction edge, 29 levels lay on average 0.57 eV higher in r²SCAN than in the RPA with G₀W₀'s edge, and 0.40 higher in HSE06 (19 and 14% of G₀W₀'s gap). DD-PBE0's and HISS's differed from the RPA's by 2 and 5% of it (root mean squares), though their gaps are 17% wider. Where the ionised vacancy barely stays at its site, how far it settles depends on the search. ", "lab_check": "We found no measured thermodynamic level or formation energy of this defect in an amorphous film, so those and their trends with composition are unchecked. In crystalline ZnO, each method makes the vacancy deep, with no stable +1 charge, as is observed. Its filled level's depth there was 32% (1.0 eV) less than its absorption peak's energy in HSE06, which misses our bar of 0.8 eV, and 9 to 11% less in DD-PBE0 and HISS. With no bar set, 53 neutral vacancies' filled levels in amorphous InGaZnO₄ were compared with the mean optical depths of states in two sorts of transistor, which were put down to vacancies only by comparison with DFT. On average HSE06's were 17 and 31% too shallow, DD-PBE0's 36 and 13% too deep, and HISS's within 15%. HSE06's gap of amorphous InGaZnO₄ is 21% under measured ones, and DD-PBE0's and HISS's are 8 to 9% over.", "cell": {"atoms": "In24 Ga24 Zn24 O96", "side_Å": 12.93, "film's_density_g/cm³": 5.84}, "site": "cell 2, site 148 (In2GaZn), an O that was chosen at random, apart from its cell's others", "that_O_in_the_perfect_film": {"its_metals_(and_how_many_O_each_has)": "Ga at 1.90 Å (5 O), Zn at 2.13 Å (6 O), In at 2.18 Å (6 O), In at 2.25 Å (6 O)", "Bader_charge_e": -1.31, "electron's_potential_energy_over_the_mean_at_O_eV": -0.01, "atoms_within_3.5_Å_xyz": "O 0.00 0.00 0.00; Ga 1.48 0.93 -0.74; Zn -1.92 0.70 -0.59; In -0.86 -1.11 1.67; In 0.26 -1.68 -1.48; O 0.95 0.19 -2.48; O 0.10 -2.72 0.38; O -1.62 -0.89 -2.09; O 2.23 1.35 1.00; O -2.76 -0.30 0.92; O -1.82 2.55 0.28; O 1.09 2.76 -1.07; O 0.52 -0.68 3.21; Zn -0.83 0.54 -3.23; O -1.48 2.15 -2.28"}, "cell's_gap_eV": {"r²SCAN": 1.43, "HSE06": 2.58, "DD-PBE0": 3.53, "HISS": 3.49, "HSE06, relaxed": 2.64}, "calculated_static_permittivity_in_the_correction": 13.1, "charges": [{"charge": "+2", "starting_structures": "27, of which 1 went to another place or bonding", "film's_change": {"furthest_move": "Ga by 0.90 Å", "move_over_0.5_Å": "1 Ga, 1 Zn and 2 O", "bonds_broken": "2 Zn–O", "bonds_made": "2 Ga–O and 1 Zn–O"}, "atoms_within_3.5_Å_xyz": "In 0.39 -1.65 -1.57; O 0.07 -2.39 0.39; Zn -2.22 0.80 -0.59; In -1.06 -1.17 1.88; O -1.51 -0.74 -1.89; O 1.01 0.26 -2.38; O 2.24 1.46 0.57; Ga 2.04 1.43 -1.28; O -2.76 -0.33 0.90; O -1.63 2.41 0.36; Zn -0.79 0.67 -3.16; O 1.01 2.99 -1.18; O 0.41 -0.73 3.27", "formation_energy_eV": {"r²SCAN": 3.65, "HSE06": 3.86, "DD-PBE0": 4.7, "HISS": 4.91, "HSE06, relaxed": 3.92}, "of_which_the_images'_correction_in_r²SCAN_eV": 0.35, "a_lower_form_one_hop_away": {"hop": "the vacancy moves", "barrier_in_r²SCAN_eV": 0.67, "formation_energy_eV": {"r²SCAN": 2.7, "HSE06": 2.83, "DD-PBE0": 3.65, "HISS": 3.63, "HSE06, relaxed": 2.9}}}, {"charge": "+1", "starting_structures": "7, of which 6 gave electrons to the conduction band", "trapped_electrons": {"of_the_highest_filled_level": "In with 4 O has 28% (and gains 0.46 e), Zn with 4 O has 8% (and gains 0.13 e)", "closest_of_those_metals": "In–Zn at 2.97 Å, against 3.08 in the perfect film"}, "film's_change": {"furthest_move": "Zn by 0.75 Å", "move_over_0.5_Å": "1 Zn, 1 O and 1 Ga", "bonds_broken": "1 Zn–O", "bonds_made": "1 Ga–O and 1 Zn–O"}, "trapped_electrons'_Kohn–Sham_level_eV": {"r²SCAN": -0.58, "HSE06": -1.13, "DD-PBE0": -1.97, "HISS": -1.65}, "formation_energy_eV": {"r²SCAN": 4.13, "HSE06": 4.21, "DD-PBE0": 4.67, "HISS": 5.02}, "of_which_the_images'_correction_in_r²SCAN_eV": 0.12}, {"charge": "0", "starting_structures": "35, of which 3 gave electrons to the conduction band", "trapped_electrons": {"of_the_highest_filled_level": "In with 4 O has 26% (and gains 0.81 e), Zn with 4 O has 11% (and gains 0.25 e)", "closest_of_those_metals": "In–Zn at 2.73 Å, against 3.08 in the perfect film"}, "film's_change": {"furthest_move": "O by 0.79 Å", "move_over_0.5_Å": "1 O and 1 Zn", "bonds_broken": "1 In–O and 2 Zn–O", "bonds_made": "1 Ga–O and 1 Zn–O"}, "atoms_within_3.5_Å_xyz": "In -0.87 -0.92 1.62; Zn -2.05 0.58 -0.32; In 0.35 -1.74 -1.53; Ga 1.81 1.16 -1.04; O 0.95 0.19 -2.38; O 2.11 1.30 0.76; O -1.53 -0.83 -1.92; O 0.21 -2.64 0.35; O -1.74 2.47 0.22; O 1.13 2.87 -1.18; Zn -0.87 0.61 -3.14; O 0.39 -0.75 3.36", "trapped_electrons'_Kohn–Sham_level_eV": {"r²SCAN": -0.46, "HSE06": -0.99, "DD-PBE0": -1.81, "HISS": -1.42, "HSE06, relaxed": -1.11}, "formation_energy_eV": {"r²SCAN": 3.95, "HSE06": 3.76, "DD-PBE0": 3.83, "HISS": 4.26, "HSE06, relaxed": 3.75}, "a_lower_form_one_hop_away": {"hop": "the vacancy moves", "barrier_in_r²SCAN_eV": 0.97, "formation_energy_eV": {"r²SCAN": 3.52, "HSE06": 3.38, "DD-PBE0": 3.45, "HISS": 3.91, "HSE06, relaxed": 3.38}}}], "level_(+2/0)_from_the_conduction_edge_eV": {"r²SCAN": 0.15, "HSE06": -0.05, "DD-PBE0": -0.44, "HISS": -0.33, "HSE06, relaxed": -0.08}, "that_level_with_the_lower_forms_one_hop_away_eV": {"r²SCAN": 0.41, "HSE06": 0.27, "DD-PBE0": -0.1, "HISS": 0.14, "HSE06, relaxed": 0.24}, "stable_charge_at_the_conduction_edge,_before_any_hop": {"r²SCAN": "+2", "HSE06": "0", "DD-PBE0": "0", "HISS": "0", "HSE06, relaxed": "0"}, "those_methods_agree_on_it": false, "levels_with_every_charge_at_the_chosen_site_eV": {"(+2/+1)": {"r²SCAN": 0.49, "HSE06": 0.35, "DD-PBE0": -0.03, "HISS": 0.11}, "(+1/0)": {"r²SCAN": -0.18, "HSE06": -0.45, "DD-PBE0": -0.84, "HISS": -0.76}}, "correlation_energy_U_there,_the_second_electron's_level_less_the_first's_eV": {"r²SCAN": -0.67, "HSE06": -0.8, "DD-PBE0": -0.82, "HISS": -0.86}, "repeats": [{"method": "Exact exchange with RPA correlation in our DFT code, on r²SCAN's orbitals, with a screening cutoff of 200 eV and at the same k-point and structures. The program warns of so coarse a mesh, but in one InGaZnO₄ cell a 2×2×2 one moved a level and two barriers by under 0.01 eV (about 1% of a barrier). The gap and the edge are G₀W₀'s, on r²SCAN, with a 2×2×2 mesh and a screening cutoff of 100 eV, and the images' correction is r²SCAN's.", "cell's_gap_eV": 3.03, "level_(+2/0)_from_the_conduction_edge_eV": -0.37}], "notes": ["At charge +1, in relaxed HSE06, the electrons lie in the conduction band, so there is no value.", "At charge +1, in r²SCAN, the highest filled level lies over the conduction edge or within 0.6 eV of it, so in a larger cell the band may take its electrons.", "At charge +1, the program warns of gap_may_close in relaxed HSE06.", "At charge +1, relaxing in HSE06 led to another structure, with a move of 0.6 Å, so that has no value.", "In HSE06, HISS and relaxed HSE06, the other charge is the stable one after that hop."], "note_on_the_runs": "A run of rough relaxations has up to four, with the time of all and the steps of the longest.", "run_times": ["rough r²SCAN relaxations of a search, in our DFT code, 11 runs (167 to 168 atoms): 65 to 781 s each on 4 vCPUs (AMD EPYC, Intel Xeon).", "relaxations with a learned potential, and not DFT, 2 runs (167 atoms): 7 to 11 s each on one shared H100.", "rough r²SCAN relaxations of a search, in our DFT code, 21 runs (167 to 168 atoms): 71 to 616 s each on 8 vCPUs (AMD EPYC, Intel Xeon).", "r²SCAN relaxation and single point, in our DFT code, 4 runs (167 to 168 atoms): 135 to 414 s each on 8 vCPUs (AMD EPYC).", "single points in HSE06, DD-PBE0, HISS, with the search for lower states, in our DFT code, 3 runs (167 atoms): 44 to 136 s each on one H200.", "HSE06 relaxation and single point, in our DFT code, 3 runs (167 to 168 atoms): 26 to 43 s each on one H200.", "HSE06 relaxation and single point, in our DFT code (167 atoms): 24 s on one H100.", "the molecule O₂ in each method, in our DFT code (2 atoms): 231 s on 8 vCPUs (AMD EPYC).", "r²SCAN force constants by finite differences, in our DFT code (168 atoms): 171 s on 8 vCPUs (AMD EPYC).", "single point with r²SCAN, then GW, in our DFT code (168 atoms): 36 s on one H200.", "single point with r²SCAN, then the RPA, in our DFT code (167 atoms): 96 s on one H100.", "single point with r²SCAN, then the RPA, in our DFT code (167 atoms): 96 s on one H200.", "single points in HSE06, DD-PBE0, HISS, with the search for lower states, in our DFT code (168 atoms): 45 s on one H100.", "single points in r²SCAN, HSE06, DD-PBE0, HISS, with the search for lower states, in our DFT code (168 atoms): 114 s on one H200.", "single points in HSE06, with the search for lower states, in our DFT code (168 atoms): 34 s on one H200."]}